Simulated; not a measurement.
{"formula": "C18H12Cl2MnN6", "space_group": "P-1", "property": "Bader charges", "method": {"name": "r²SCAN+rVV10, with Bader's analysis of the density", "program": "our DFT code", "known_error": "In our tests on over 100 crystals, our DFT code's and VASP's mean charges of an element differed by 0.01 e in the median, and by about 0.3 e at most, in perchlorates, where our DFT code's match a calculation with all the electrons."}, "notes": ["Sites are numbered by element in the order of the structure's list, and are given only where an element's atoms differ by 0.05 e or more.", "A Bader charge is not an oxidation state: in a salt it's usually smaller, and in an alloy it also counts how the atoms share the space.", "Our own script averages the atoms' charges, and gives any maximum of the density on a bond between two like atoms of a non-metal or metalloid to those atoms.", "The remaining notes are on the crystal's structure and ground state.", "Without a U, the gap in r²SCAN+rVV10 of a compound with moments on an open d shell can be several times too narrow.", "r²SCAN+rVV10 can choose the wrong magnetic order, or give one to a crystal that really has none."], "values": {"mean_charges_e": {"Mn": 1.43, "C": 0.37, "N": -1.31, "H": 0.1, "Cl": -0.75}, "charges_of_unlike_sites_e": {"C1": 0.53, "C2": -0.01, "C3": 0.54, "C4": 1.2, "C5": -0.05, "C6": -0.04, "C7": -0.02, "C8": -0.02, "C9": 0.53, "C10": 1.23, "C11": 0.56, "C12": -0.01, "C13": 0.55, "C14": -0.03, "C15": -0.01, "C16": 1.15, "C17": 0.0, "C18": 0.58, "N1": -1.35, "N2": -1.37, "N3": -1.34, "N4": -1.24, "N5": -1.27, "N6": -1.26, "H1": 0.09, "H2": 0.08, "H3": 0.07, "H4": 0.11, "H5": 0.12, "H6": 0.1, "H7": 0.08, "H8": 0.13, "H9": 0.11, "H10": 0.11, "H11": 0.09, "H12": 0.14}, "mean_basin_volumes_Å3": {"Mn": 12.8, "C": 9.7, "N": 15.0, "H": 6.3, "Cl": 36.7}}, "structure": {"cell": {"a": 8.647, "b": 10.471, "c": 10.646, "alpha": 66.05, "beta": 77.95, "gamma": 82.93}, "sites": [["Mn", "2i", 0.1109, 0.406, 0.2096], ["C", "2i", 0.0508, 0.725, 0.1428], ["C", "2i", 0.075, 0.8641, 0.1096], ["C", "2i", 0.0859, 0.8581, 0.7451], ["C", "2i", 0.1058, 0.3359, 0.7963], ["C", "2i", 0.1983, 0.8638, 0.3853], ["C", "2i", 0.2031, 0.7225, 0.412], ["C", "2i", 0.215, 0.943, 0.6975], ["C", "2i", 0.2244, 0.9155, 0.0447], ["C", "2i", 0.2433, 0.6731, 0.7207], ["C", "2i", 0.2459, 0.5281, 0.733], ["C", "2i", 0.3116, 0.6851, 0.0576], ["C", "2i", 0.3444, 0.8246, 0.0176], ["C", "2i", 0.336, 0.9371, 0.3195], ["C", "2i", 0.3456, 0.6596, 0.3751], ["C", "2i", 0.3633, 0.8866, 0.6618], ["C", "2i", 0.369, 0.3289, 0.7235], ["C", "2i", 0.3794, 0.7485, 0.6756], ["C", "2i", 0.4791, 0.7408, 0.3135], ["N", "2i", 0.0986, 0.7266, 0.7543], ["N", "2i", 0.1051, 0.4712, 0.7727], ["N", "2i", 0.1682, 0.6358, 0.1184], ["N", "2i", 0.2343, 0.2597, 0.7723], ["N", "2i", 0.3802, 0.4619, 0.7059], ["N", "2i", 0.4749, 0.878, 0.2847], ["H", "2i", 0.0235, 0.0705, 0.8661], ["H", "2i", 0.0328, 0.1055, 0.2227], ["H", "2i", 0.0894, 0.9161, 0.415], ["H", "2i", 0.097, 0.6631, 0.4607], ["H", "2i", 0.2018, 0.0506, 0.6883], ["H", "2i", 0.2466, 0.0247, 0.0144], ["H", "2i", 0.3335, 0.0492, 0.2928], ["H", "2i", 0.3543, 0.5499, 0.3928], ["H", "2i", 0.4038, 0.611, 0.0397], ["H", "2i", 0.4624, 0.8593, 0.9658], ["H", "2i", 0.465, 0.9507, 0.6244], ["H", "2i", 0.4935, 0.7004, 0.6504], ["Cl", "2i", 0.1961, 0.3165, 0.4248], ["Cl", "2i", 0.2782, 0.3149, 0.0624]], "relaxed_in": "r²SCAN+rVV10", "starting_structure": "a measured one from the Crystallography Open Database"}, "ground_state": {"method": "r²SCAN+rVV10", "program": "our DFT code", "energy_above_hull_meV_per_atom": 221, "magnetic_order": "antiferromagnetic"}, "notes_on_the_results": {"notes": ["The remaining notes are on the crystal's structure and ground state.", "Its volume ends 5% smaller than in the measured structure from which it began. The calculation leaves out thermal and zero-point expansion."]}, "run_times": {"this_property": ["Our DFT code, r²SCAN+rVV10 single point with Bader charges (78 atoms, 60 k-points, spin-polarised): 4.4 min on 16 vCPUs (AMD EPYC)."]}}